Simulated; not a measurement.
{"property": "capture of carriers at a defect's level", "host": "zinc-blende BAs", "formula": "BAs", "space_group": "F-43m", "defect": "Sb on a site of B", "symbol": "Sb_B", "level": "(+1/0)", "series": ["Capture at the levels of Sb_B in zinc-blende BAs", "Capture at the (+1/0) level of Sb_B in zinc-blende BAs, alone and with a neighbouring defect", "Capture at the (+1/0) level of defects on a site of B in zinc-blende BAs", "Capture at the (+1/0) level of Sb on a cation's site, in several hosts"], "method": "Every value is calculated by DFT, and not measured, in our plane-wave PAW DFT code. Each is under its method's name: the screened hybrid HSE06; DD-r²SCAN, which is r²SCAN with a share of 1/ε∞ = 0.107 of unscreened exact exchange; the middle-range hybrid HISS; or plain r²SCAN, whose gap is too narrow. The cell has 216 sites, on r²SCAN's lattice, with a shifted 2×2×2 k-mesh and smooth cutoffs centred on 300 eV (HSE06 and HISS) and 360 eV (DD-r²SCAN and r²SCAN). The defect's runs and the band edges take large frozen cores for As. Each charge's start came from a search of many sites, shapes and spins in r²SCAN and HSE06. HSE06 relaxed those starts. To find two states that a downhill path joins, one charge's structure is then given the other charge and relaxed. Each method relaxed both states at those spins, and followed each along the line through the minima, with closed shells kept unpolarised. Lower electronic states were searched for at both minima's structures, and not at the other points. The points take a looser SCF tolerance than the default, which moved a test's energy by under 0.2 meV. Where the carrier leaves its orbital on the defect, the difference of the two curves is extended as a straight line. Levels have Kumagai and Oba's correction (Phys. Rev. B 89, 195205), and count from that method's own band edges. The ions beyond the cell are added, as a second vibration that a point charge displaces, to the relaxation energies, Huang–Rhys factors, light, barriers and cross-sections. Cross-sections follow Alkauskas, Yan and Van de Walle (Phys. Rev. B 90, 075202), on each method's anharmonic curves. All take HSE06's electron–phonon coupling with the bands within 26 meV of the edge, uncorrected for the cell's charge, and a point charge's Sommerfeld factor at HSE06's harmonic mean mass. That analysis is by our own code. There is no spin–orbit coupling, dispersion term, vibrational entropy or narrowing of the gap by vibrations.", "lab_check": {"result": "This kind missed most of the marks that were set before it was compared with measurements. Only its levels passed. The figures are HSE06's, mostly for Si, Ge and GaN, and no gate oxide or silicon nitride was checked.", "levels": "Passed in HSE06 and DD-r²SCAN, and missed in the other two. 55 of 57 were found, and missed by 0.13 eV on average (10% of the gap), and by up to 0.67. DD-r²SCAN's missed by 0.13, HISS's by 0.18 and r²SCAN's by 0.28. Differences within a host missed by 0.14 eV, which is 90% of their mean size, though those over 0.2 eV had the right sign in 93% of pairs. The only three in oxides (Ga₂O₃ and ZnO) were all about 0.4 eV too shallow (34 to 71% of their depth). HSE06's gaps of GaN and AlN are 8% too narrow, and the other hybrids' 5 to 16% too wide. Oxides' gaps may be further off.", "relaxation_energies": "Missed. 20 were too large by 0.17 eV on average (53% of the measured mean), as an offset and not a factor, and the other hybrids' were larger still. In GaN about 0.07 eV of that comes from how the measured ones are defined. Changes within a host were good to 28%, and those over 0.1 eV had the right sign in 96% of pairs. Ten phonon energies were 37% too low, largely as they leave out the ions beyond the cell.", "light": "Missed. All 16 energies were too low, by 0.45 eV on average (17%; DD-r²SCAN's missed by 12% and HISS's by 11%) and by up to 1.3 in ZnO, though changes over 0.2 eV within a host all had the right sign. Ten widths in GaN were within 11% on average, but their order was unreliable.", "cross_sections": "Missed badly. 30 of 44 got a value. The 16 that release under three times their relaxation energy were off by a median factor of 10, and by up to 10⁵. The other 14 were off by a median factor of about 6,000, and by up to 10¹⁰ or more, nearly all too low, as were all 7 at attractive centres.", "barriers": "Missed. The cross-sections' own had a value for only 11, which missed by 0.02 eV on average, or as much as their size. Of the 16 classical barriers on the curves, 8 were under 0.1 eV, and the rest were 0.12 to 2.3 eV. So a high barrier or a small cross-section here doesn't show that the real capture is slow."}, "known_error": "A random sample, of 69 levels of 25 defects, was repeated in HSE06 in a cell about twice as large, at one k-point. In gaps over 2 eV the levels moved by 0.3% of the gap on average, the relaxation energies by 1.5% of their mean and the barriers by 5% of theirs. In narrower gaps those were 1.3%, 7% and 27%, the last mostly in a few cases. Cross-sections typically moved under twofold, but at worst by over 10⁵ (in Ge). By the later, fuller set of those repeats, about one in nine distances between the minima, and one in seven Huang–Rhys factors, moved by 10% or more. Searching 26 crossings in all coordinates changed their barriers by about 20% of their mean, and lowered 5 by over 0.1 eV. In a small cell, VASP's HSE06 repeated 172 sums of the two relaxation energies to 0.3% of their mean in the wider gaps, and to 0.5% in the narrower. In one more it ended in another electronic state, and was 55% higher. A barrier that rests on an extended curve is rough. Searching 47 defects again, with three times the random moves, found a state that was over 0.1 eV lower at 5 of their 154 stable charges (3%), all in oxides.", "definitions": "Q is the mass-weighted distance along the straight line from the higher charge's minimum (x = 0) to the lower's (x = 1). A charge's relaxation energy is its energy at the other's structure above its own minimum. Its phonon energy is from the cell's curvature along Q about that minimum, and its Huang–Rhys factor counts the phonons in its relaxation. A barrier on the curves is the least classical energy at which the two states meet, with the carrier at its band's edge. Tunnelling or a crossing off the line can make a real activation energy far lower, and a repulsive centre's field adds to it. Marcus's is (released − λ)²/4λ, for the mean relaxation energy λ, where the two are within twofold. A capture is inverted if it releases more than the final charge's relaxation energy. Light's energies are vertical ones, between the level and that band's edge. They're given where they lie in the gap and both charges keep the carrier on the defect, and don't show that it glows. A width is at half height, for a Gaussian. It takes one vibration along the line for all those in the cell, and so is narrower than they would give wherever soft and stiff ones both take part. A cross-section is for direct capture by many phonons alone, into one final structure, and is the coefficient over √(3kT/m), with the density-of-states mass. It leaves out capture through excited or hydrogen-like states, other vibrations, Auger capture and light, so a real one can be far larger. The carrier is taken to be in its band, though many oxides trap holes by themselves. A host's atom between the sites, with an empty site beside it, has sometimes just swung aside by about 1 Å, with its bonds whole. A small v is a vacancy.", "band_gap_eV": {"HSE06": 1.83, "DD-r²SCAN": 1.88, "HISS": 2.15, "r²SCAN": 1.38}, "level_above_valence_band_eV": {"HSE06": 1.34, "DD-r²SCAN": 1.35, "HISS": 1.63, "r²SCAN": 1.03}, "distance_between_the_minima_u½Å": {"HSE06": 5.17, "DD-r²SCAN": 4.91, "HISS": 5.3, "r²SCAN": 3.86}, "longest_move_of_an_atom_Å": {"HSE06": 0.45, "DD-r²SCAN": 0.42, "HISS": 0.47, "r²SCAN": 0.33}, "states": [{"charge": 1, "net_spin_μB": 1, "structure_in_HSE06": "One Sb lies on a 4-fold site of B, with 4 As at 2.50 Å.", "relaxation_energy_eV": {"HSE06": 0.28, "DD-r²SCAN": 0.24, "HISS": 0.3, "r²SCAN": 0.17}, "phonon_energy_meV": {"HSE06": 11, "DD-r²SCAN": 10, "HISS": 11, "r²SCAN": 11}, "Huang_Rhys_factor": {"HSE06": 26.0, "DD-r²SCAN": 23.0, "HISS": 28.0, "r²SCAN": 15.0}}, {"charge": 0, "net_spin_μB": 0, "structure_in_HSE06": "One Sb lies on a 4-fold site of B, with 4 As at 2.51 to 2.69 Å. Of the host's other atoms, these have drawn together: As–As from 3.38 to 2.81 Å, As–As from 3.38 to 2.81 Å and As–As from 3.38 to 2.81 Å.", "relaxation_energy_eV": {"HSE06": 0.13, "DD-r²SCAN": 0.11, "HISS": 0.18, "r²SCAN": 0.05}, "phonon_energy_meV": {"HSE06": 12, "DD-r²SCAN": 12, "HISS": 14, "r²SCAN": 8}, "Huang_Rhys_factor": {"HSE06": 11.0, "DD-r²SCAN": 9.7, "HISS": 13.0, "r²SCAN": 6.4}}], "electron_capture": {"reaction": "Sb_B(+1) + e⁻ → Sb_B(0)", "centre": "attractive", "energy_released_eV": {"HSE06": 0.49, "DD-r²SCAN": 0.53, "HISS": 0.52, "r²SCAN": 0.34}, "barrier_on_the_curves_eV": {"HSE06": "not found, as the level stops moving", "DD-r²SCAN": "not found, as the level stops moving", "HISS": "not found, as the level stops moving", "r²SCAN": "not found, as the level stops moving"}, "Marcus's_barrier_eV": {"HISS": 0.08}, "emitted_light_eV": {"HSE06": 0.36, "DD-r²SCAN": 0.41, "HISS": 0.34, "r²SCAN": 0.29}, "its_width_at_0_K_eV": {"r²SCAN": 0.03}, "absorbed_light_that_frees_the_carrier_eV": {"HSE06": 0.76, "DD-r²SCAN": 0.77, "HISS": 0.82, "r²SCAN": 0.51}, "no_cross_section": "The curves give none."}, "hole_capture": {"reaction": "Sb_B(0) + h⁺ → Sb_B(+1)", "centre": "neutral", "energy_released_eV": {"HSE06": 1.34, "DD-r²SCAN": 1.35, "HISS": 1.63, "r²SCAN": 1.03}, "barrier_rests_on_an_extended_curve_in": "HSE06, DD-r²SCAN and r²SCAN", "barrier_on_the_curves_eV": {"HSE06": 2.25, "DD-r²SCAN": 2.26, "HISS": "over 2.5", "r²SCAN": 0.93}, "Marcus's_barrier_eV": {"HISS": 2.0}, "emitted_light_eV": {"HSE06": 1.06, "DD-r²SCAN": 1.11, "HISS": 1.33, "r²SCAN": 0.87}, "its_width_at_0_K_eV": {"HSE06": 0.15, "DD-r²SCAN": 0.14, "HISS": 0.16, "r²SCAN": 0.12}, "absorbed_light_that_frees_the_carrier_eV": {"HSE06": 1.47, "DD-r²SCAN": 1.47, "HISS": 1.81, "r²SCAN": 1.08}, "doubts_on_the_cross_section": "In HSE06 the capture releases over three times its relaxation energy, where one vibration gives far too little, and other routes usually take over.", "direct_multiphonon_cross_section_at_300_K_cm²": {"HSE06": "under 1e-24", "DD-r²SCAN": "under 1e-24", "HISS": "under 1e-24", "r²SCAN": "under 1e-24"}, "in_HSE06": {"coupling_eV_per_u½Å": 0.0026, "coupling_taken_at": "Sb_B(+1)", "Sommerfeld_factor_at_300_K": 1.0}}, "agreement_between_methods": {"the_level_lies": {"in the gap's upper half": "HSE06, DD-r²SCAN, HISS and r²SCAN"}, "the_electron's_capture_is": {"inverted": "HSE06, DD-r²SCAN, HISS and r²SCAN"}, "the_hole's_capture_is": {"inverted": "HSE06, DD-r²SCAN, HISS and r²SCAN"}, "range_of_λ_among_the_hybrids_as_percent_of_its_mean": 30}, "atoms_in_HSE06": {"orbital_that_takes_the_carrier": "By Löwdin's projections at x = 0.5 and one k-point, which can make like atoms differ, it has 22% on As1 (mostly p), 14% on Sb1 (mostly s), 6% on As3 (mostly p) and 6% on As2 (mostly p), and 9% on the half of the atoms that is furthest from the defect.", "bonds_and_near_distances_that_change_most_Å_from_+1_to_0": ["As5–As1 3.110 → 2.807", "As6–As1 3.110 → 2.807", "As7–As1 3.110 → 2.807", "As1–Sb1 2.501 → 2.691", "B2–As2 2.042 → 2.030", "B1–As3 2.042 → 2.030"], "columns": "atom | place at x = 0, in Å from the defect's middle | move to x = 1, in Å | moments at x = 0 and 1, in μB", "nearest_atoms": ["Sb1 | 0.00 0.00 0.00 | -0.15 -0.15 0.15 | 0.07 0.00", "As1 | -1.44 -1.44 1.45 | -0.26 -0.26 0.26 | 0.09 0.00", "As2 | 1.44 1.44 1.45 | -0.04 -0.04 -0.09 | 0.10 0.00", "As3 | -1.45 1.44 -1.44 | 0.09 -0.04 0.04 | 0.10 0.00", "As4 | 1.44 -1.45 -1.44 | -0.04 0.09 0.04 | 0.10 0.00", "B1 | 0.01 2.46 -2.46 | 0.01 0.01 -0.01 | 0.01 0.00", "B2 | 2.46 2.46 -0.01 | 0.01 0.01 -0.01 | 0.01 0.00", "As5 | -3.64 -3.63 1.20 | -0.02 -0.02 -0.01 | 0.01 0.00", "As6 | -1.20 -3.63 3.64 | 0.01 -0.02 0.02 | 0.01 0.00", "As7 | -3.64 -1.20 3.64 | -0.02 0.01 0.02 | 0.01 0.00"]}, "curves_in_HSE06": {"columns": "x | Q in u½Å | the cell's energy in eV above its own minimum, of Sb_B(+1) | of Sb_B(0). Brackets mark a point that the curve leaves out, as one charge's electrons are changing their state there or before it, and a dash one that wasn't obtained.", "points": ["-1.62 | -8.39 | 2.610 | –", "-1.25 | -6.49 | 1.414 | (1.336)", "-0.89 | -4.61 | 0.620 | 0.662", "-0.67 | -3.47 | 0.311 | 0.407", "0.00 | 0.00 | 0.000 | 0.131", "0.25 | 1.29 | 0.014 | 0.103", "0.50 | 2.59 | 0.050 | 0.066", "0.75 | 3.88 | 0.127 | 0.023", "1.00 | 5.17 | 0.276 | 0.000", "1.67 | 8.64 | 1.199 | 0.346", "1.86 | 9.59 | 1.611 | 0.614", "2.22 | 11.46 | 2.621 | 1.412", "2.58 | 13.35 | (3.913) | 2.594"]}, "host_crystal": {"primitive_cell_Å": ["2.3922 -2.3922 0.0000", "-2.3922 0.0000 -2.3922", "2.3922 2.3922 0.0000"], "supercell_matrix": [[-3, 0, 3], [-3, 0, -3], [-3, -6, -3]], "nearest_image_Å": 14.4, "means_over_directions_in_r²SCAN": {"optical_permittivity": 9.33, "static_permittivity": 9.39, "mean_longitudinal_optical_phonon_meV": 87}, "masses_of_one_band_and_valley_in_HSE06": {"electron": {"density_of_states": 0.35, "harmonic_mean": 0.28}, "hole": {"density_of_states": 0.47, "harmonic_mean": 0.22}}}, "notes_on_the_results": {"notes_with_values_in_HSE06_unless_they_name_another_method": ["In HSE06, DD-r²SCAN, HISS and r²SCAN the level stops moving along the line before it reaches the conduction band. An excited state, which an extended curve may follow, or other motions could still take it there, so this doesn't show that electrons are captured slowly."]}, "run_times": ["HSE06 relaxation and search for lower electronic states in our DFT code, 3 runs (216 atoms): 29 to 38 s each on one H100.", "HSE06 in our DFT code: both charges' relaxations, the points of both curves, and the searches for lower electronic states (216 atoms): 251 s on one H100.", "HSE06 relaxation of the perfect supercell, and band edges in the primitive cell, in our DFT code (216 atoms): 12 s on one H200.", "HSE06 electron–phonon couplings with the band edges in our DFT code (216 atoms): 166 s on one H100.", "DD-r²SCAN in our DFT code: both charges' relaxations, the points of both curves, and the searches for lower electronic states (216 atoms): 347 s on one H100.", "DD-r²SCAN relaxation of the perfect supercell, and band edges in the primitive cell, in our DFT code (216 atoms): 22 s on one H200.", "HISS in our DFT code: both charges' relaxations, the points of both curves, and the searches for lower electronic states (216 atoms): 296 s on one H100.", "HISS relaxation of the perfect supercell, and band edges in the primitive cell, in our DFT code (216 atoms): 29 s on one H200.", "r²SCAN in our DFT code: both charges' relaxations, the points of both curves, and the searches for lower electronic states (216 atoms): 1,893 s on 32 vCPUs (AMD EPYC 9755).", "r²SCAN relaxation of the perfect supercell, and band edges in the primitive cell, in our DFT code (216 atoms): 34 s on 32 vCPUs (AMD EPYC)."]}